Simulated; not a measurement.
{"formula": "Y2CS", "space_group": "P6_3/mmc", "property": "electric field gradients and quadrupole couplings", "method": {"name": "r²SCAN", "program": "dft", "known_error": "In our tests on 74 crystals, 83 quadrupole couplings of various elements lay typically 10% from the measured ones, and within 25% four times in five, though small ones can be far off."}, "notes": ["The gradients are for atoms at rest. Vzz is the tensor's principal value of largest size. A coupling is the size of eQVzz/h, for the isotope's tabulated quadrupole moment Q (Stone, IAEA, INDC(NDS)-0833, 2021)."], "caution": "The crystal's structure or ground state is in some doubt; see the notes after the results.", "structure": {"cell": {"a": 3.711, "c": 12.898}, "sites": [["Y", "4f", "1/3", "2/3", 0.6039], ["C", "2a", 0, 0, 0], ["S", "2c", "1/3", "2/3", 0.25]], "relaxed_in": "r²SCAN", "starting_structure": "a calculated one from the Open Quantum Materials Database"}, "values": {"sites": {"Y": {"Vzz_1e21_V_per_m2": 0.35, "asymmetry": 0.0}, "C": {"Vzz_1e21_V_per_m2": 0.39, "asymmetry": 0.0}, "S": {"Vzz_1e21_V_per_m2": 1.56, "asymmetry": 0.0, "Vzz_axis": "along c", "isotope": "33S", "quadrupole_coupling_size_MHz": 2.61, "highest_NQR_line_MHz": 1.31}}}, "ground_state": {"method": "r²SCAN", "program": "dft", "energy_above_hull_meV_per_atom": 28, "magnetic_order": "none"}, "notes_on_the_results": {"notes": ["By Löwdin's projections, S's p orbital along the axis of Vzz holds 1.59 electrons, and the two across it 1.62 each on average. These counts move charge from anions to cations, so they compare only between sites with like neighbours, and to about 0.03 electron. In our tests an imbalance of under 0.2 electron followed the gradient poorly.", "The remaining notes are on the crystal's structure and ground state.", "The crystal lies 28 meV per atom above another structure of this formula, one from Alexandria in space group R-3m.", "In r²SCAN, a gap as narrow as this crystal's is often half the real one, or less."]}, "run_times": {"this_property": ["r²SCAN single point with electric field gradients (8 atoms, 300 k-points): 7 s on 4 vCPUs (Intel Xeon).", "r²SCAN single point (8 atoms, 300 k-points): 9 s on 4 vCPUs (Intel Xeon).", "Together these used 64 vCPU-seconds."]}}